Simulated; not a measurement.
{"formula": "Bi4Cu4S9", "space_group": "Pnma", "property": "point defect", "of": {"defect": "O on S's site", "site": ["S", "4c", 0.0303, 0.25, 0.8842]}, "method": {"name": "HSE06 supercell at one k-point, with the atoms held where r²SCAN left them after a search in PBEsol, and corrected for its size", "program": "VASP 6.6.1, with our DFT code for the band gap and the permittivities, and pydefect 0.10.1 for the correction"}, "notes": ["An electron that might trap itself beside it wasn't sought. Only the nearest neighbours are listed, so longer bonds may be left out.", "The remaining notes are on the crystal's structure and ground state.", "The ground state's band edges weren't searched for again with spin–orbit coupling, so its gap with that may be too wide. The ground state's two gaps alone don't show whether spin–orbit coupling has inverted the bands.", "r²SCAN puts Cu's and Ag's filled d levels too high, so such a compound's gap is typically 0.6 to 1.1 eV too narrow, and can close.", "With spin–orbit coupling a gap in r²SCAN is usually too narrow, unless the bands are inverted, so it needn't be nearer the real one than the gap without."], "caution": "Some of these results are doubtful; see the notes after them.", "values": {"host_band_gap_eV": 1.55, "stable_charges": [0, -2], "transition_levels": [{"charges": "0/-2", "above_valence_band_eV": 1.34, "below_conduction_band_eV": 0.21}]}, "structure": {"cell": {"a": 31.896, "b": 3.924, "c": 11.616}, "sites": [["Bi", "4c", 0.0275, 0.25, 0.1302], ["Bi", "4c", 0.2205, 0.25, 0.8524], ["Bi", "4c", 0.3918, 0.25, 0.2644], ["Bi", "4c", 0.4097, 0.25, 0.896], ["Cu", "4c", 0.0153, 0.25, 0.5816], ["Cu", "4c", 0.1362, 0.25, 0.1122], ["Cu", "4c", 0.1947, 0.25, 0.5657], ["Cu", "4c", 0.3053, 0.25, 0.6575], ["S", "4c", 0.0203, 0.25, 0.3691], ["S", "4c", 0.0303, 0.25, 0.8842], ["S", "4c", 0.0857, 0.25, 0.6089], ["S", "4c", 0.1435, 0.25, 0.9195], ["S", "4c", 0.154, 0.25, 0.4027], ["S", "4c", 0.1899, 0.25, 0.2473], ["S", "4c", 0.2628, 0.25, 0.5068], ["S", "4c", 0.3165, 0.25, 0.1733], ["S", "4c", 0.4023, 0.25, 0.6683]], "relaxed_in": "r²SCAN", "starting_structure": "a measured one from the Crystallography Open Database"}, "ground_state": {"method": "r²SCAN", "program": "our DFT code", "energy_above_hull_meV_per_atom": 17, "magnetic_order": "none"}, "notes_on_the_results": {"notes": ["Charges from +2 to −2 were calculated, in a supercell of 204 atoms whose images lie 11.6 Å apart. There, at one mean-value k-point, away from Γ, VASP relaxed 20 defect structures with PBEsol, and then, with r²SCAN, the best at each charge that the defect held. A relaxation stops, often at its first step in the second functional, once it is predicted to gain under 4 meV more in the first or 8 meV in the second, and that gain is counted. One that runs out of steps may have up to 50 meV left. The size correction (after Kumagai and Oba) uses a static permittivity of 22 to 103 by axis. Of three sites it is on the one that is lowest at a charge of 0, by 0.82 and 1.02 eV in PBEsol. Its other charges were started only there, and on another site its levels may differ. Of the nine sites that S has, only three were calculated.", "VASP then ran HSE06 on three of the defect's structures and on the perfect cell, with the atoms held. Those are the states that were stable in r²SCAN or might become so, and the hybrid hasn't tested any other charge. The valence-band top is the perfect cell's highest level, moved by r²SCAN's step from its k-point to the true top, and the gap of 1.5 eV is HSE06's by our DFT code. These values leave out spin–orbit coupling, which narrows the ground state's gap by 0.48 eV.", "As the Fermi level rises through the gap, the defect's charge goes from 0 to −2. (0/−2) lies 1.34 eV above the valence-band top and 0.21 eV below the conduction-band bottom. It takes more than one electron at once (negative U), and there the charge −1 lies 0.16 eV higher. No positive state was found to be stable in the gap.", "Counting from the valence-band top, the study from r²SCAN's energies, in the same gap, has (0/−2) at 1.40 eV.", "At a charge of 0, it has 3 Bi at 2.24 to 2.39 Å, where S had 3 Bi at 2.70 to 2.86 Å, and lies 0.7 Å off the site. At a charge of −2, it has 3 Bi at 2.18 to 2.39 Å, where S had 3 Bi at 2.70 to 2.86 Å (of which 1 Bi is now 3.85 Å away), and lies 1.4 Å off the site.", "That near the conduction-band bottom, and at so high a charge, (0/−2) may not lie in the gap at all, given the error of the correction for the cell's size.", "The remaining notes are on the crystal's structure and ground state.", "Learned potentials relaxed some other structures of this formula and put them higher, and DFT didn't calculate them, so one may still be lower."], "on_the_method": {"known_error": "This sort of defect wasn't checked systematically, but donors' levels deeper than 0.1 eV were 0.3 eV from measured ones on average, and anion vacancies' 0.5 eV."}}, "run_times": {"this_property": ["Our DFT code, r²SCAN single point (68 atoms, 10 k-points): 23 s on 16 vCPUs (AMD EPYC).", "Our DFT code, HSE06 single point with band energies (68 atoms, 6 k-points, bands at 3 k-points): 16 min on 32 vCPUs (Intel Xeon).", "Our DFT code, r²SCAN single point with band energies (68 atoms, 16 k-points, bands at 4 k-points): 26 s on 16 vCPUs (AMD EPYC).", "Our DFT code, r²SCAN DFPT Γ-point phonons, permittivity and Born charges with their ground state (68 atoms, 20 k-points, 88-point k-mesh for the density and further k-points of its own for the field's response): 23 min on 32 vCPUs (AMD EPYC).", "pydefect, finite-size charge corrections, 24 runs: 4 to 23 s each on 4 vCPUs, summing to 2.5 min.", "Its runs, timed or not, include those on the perfect crystal, and the semilocal search for the defect's structures."]}}